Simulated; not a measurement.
{"formula": "Pt3Te2", "space_group": "C2/c", "property": "optical response and colour of a metal", "method": {"name": "r²SCAN", "program": "dft", "known_error": "In our tests on 21 metals, its reflectance near 633 nm missed the measured one by 4 percentage points in the median, but by 19 to 28 in copper, TiN and AuAl₂, and in an earlier test by 38 in VN."}, "notes": ["The spectrum is that of independent particles, without local fields or spin–orbit coupling. The free electrons' damping isn't calculated, but taken as 0.1 eV. The transitions between bands are smeared by 0.1 eV, and their lifetimes, which would smooth peaks and dips, are left out.", "A reflectance is a flat surface's at normal incidence, and the colour is that of its mirror reflection in daylight. They and ε are means over polarisations. The film is free-standing and has that mean ε, and the sunlight is AM1.5G. The sphere is far smaller than the wavelength, and a value for a range is a mean over photon energy.", "The lowest plasmon is taken as the first energy at which ε₁ rises through zero with an ε₂ under 2, or under 5 if that zero is sharp. The strongest peak of energy loss can lie far higher. Over 8 eV ε₁ often grazes zero, so the plasmon can be many eV wide, and another zero could have counted. Its energy hasn't been tested against measurement."], "caution": "The crystal's structure or ground state is in some doubt; see the notes after the results.", "values": {"unscreened_plasma_energy_of_free_electrons_eV": 3.57, "least_unscreened_plasma_energy_over_polarisations_eV": 3.14, "polarisation_of_plasmon_and_onset": "in the direction in which the crystal conducts best", "lowest_plasmon_eV": 15.27, "interband_onset_eV": null, "reflectance_percent": {"450 nm": 50, "550 nm": 54, "633 nm": 57, "650 nm": 58}, "permittivity_at_633_nm": {"ε1": -2.3, "ε2": 23}, "interband_ε2": {"0.5 eV": 70, "0.75 eV": 53, "1 eV": 40, "1.25 eV": 36, "1.5 eV": 31, "2 eV": 22, "3 eV": 14, "5 eV": 9.5}, "plasmonic_quality_−ε1/ε2_at_633_nm": 0.1, "colour_CIELAB": {"L*": 79, "a*": 1, "b*": 4, "C*": 4}, "sunlight_absorbed_by_an_opaque_piece_percent": 41, "daylight_through_a_10_nm_film_percent": 22, "width_of_hyperbolic_range_eV": 0.0, "absorption_of_a_small_sphere_in_water_um2_per_um3": {"400 to 700 nm": 15, "700 to 1350 nm": 4.6}, "mean_interband_ε2_from_800_to_2500_nm": 45}, "structure": {"cell": {"a": 11.681, "b": 6.782, "c": 5.287, "beta": 106.84}, "sites": [["Pt", "4e", 0, 0.0989, 0.25], ["Pt", "8f", 0.1149, 0.4211, 0.1064], ["Te", "8f", 0.1521, 0.2005, 0.7079]], "relaxed_in": "r²SCAN", "starting_structure": "a calculated one from the Alexandria database"}, "ground_state": {"method": "r²SCAN", "program": "dft", "energy_above_hull_meV_per_atom": 106, "magnetic_order": "none"}, "notes_on_the_results": {"notes": ["The free electrons' plasma energy is 3.57 eV (4.3 at 44° from c, 3.2 along b and 3.1 at 28° from a). The plasmon is given for light polarised in the direction in which the crystal conducts best. That polarisation's ε₁ first rises through zero at 2.11 eV, but with an ε₂ of 22 that is too damped to count as a plasmon. The lowest zero that is sharp, or has little loss, is the plasmon at 15.27 eV.", "For light polarised in the direction in which the crystal conducts best, the ε₂ of the transitions between bands is already over 1 at 0.3 eV, the lowest energy that is looked at, so no onset is given. A clear window, in which it stays under 1 just above the plasmon, is looked for only where the plasmon lies under 5 eV.", "At 633 nm, by axis, ε is −5.4 + 23i along b, −3.5 + 26i at 32° from a and 2.1 + 19i at 15° from c. Depending on the polarisation, the reflectance runs from 51 to 61%, a contrast of 10 points.", "The absorption of a small sphere of it in water has no strong, clear peak between 0.5 and 5 eV, but rises to 54 μm² per μm³ by 5 eV. The sphere's plasmon needs ε₁ near −3.5 and a small ε₂.", "From 0.42 eV to 4.50 eV, ε₁ is negative for one polarisation and positive for another. But to count as hyperbolic it has to be larger in size than ε₂ in both, and no such range is 0.05 eV wide. Within that stretch it comes nearest at 3.23 eV, where ε is −2.7 + 12i at 46° from c and 2.2 + 10i at 29° from a.", "The remaining notes are on the crystal's structure and ground state.", "Another structure of this formula, one from Alexandria in space group R32, lies 63 meV per atom below the crystal."]}, "run_times": {"this_property": ["r²SCAN single point with independent-particle optics (10 atoms, 336 k-points, 168-point k-mesh for the optics, 175 bands, k·p interpolation between the k-points): 81 s on 16 vCPUs (AMD EPYC)."]}}